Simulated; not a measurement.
{"material": "amorphous SiO₂/largely crystalline HfO₂ with an oxide layer of 75% Ge and 25% Al", "family": "dipole layers between amorphous silica and largely crystalline hafnia", "design": {"dopant": "Ge", "codopant": "Al", "share": 25}, "added_cations_1e14_per_cm2": {"Al": 1.81, "Ge": 5.44}, "method": "Learned potentials made this structure. NEP89 quenched the two films, and PET-MAD relaxed them, and then, with every mass set to 25 u, melted the middle of the stack at 5000 K, held it at 3200 K for 4.5 ps, cooled it to 1400 K in 9 ps and then to 100 K, and relaxed it. r²SCAN at 500 eV (PAW, Γ point, dipole correction) then relaxed it for up to 12 steps, towards 0.12 eV/Å. Atoms tagged 0 stayed where the potentials put them, and those tagged 2 moved as one body. The undoped stacks' and crystalline oxides' values were calculated beforehand in the DFT code, with the same PAW files. A threshold shift is the vacuum step of a blank, which is the same stack with a layer of HfO₂, less this stack's.", "check_against_measurements": "This method missed its check: for six elements, differences between mean shifts were 0.32 V off, where 0.25 was allowed and predicting no change gives 0.44. That supports a large change's direction, and not its size. The other quantities are unchecked. Measured with Al alone, in other stacks: +40 mV for each 10¹⁴/cm² (Suarez-Segovia et al., IEEE Electron Device Letters), and +0.12 V for 0.56 nm of its oxide (Zheng et al., IEEE Transactions on Electron Devices, 2022). No measured shift was compared for Ge.", "limits": "There is no silicon channel, gate metal or fixed charge, and the layer was put at the interface by hand. The potentials have no explicit long-range electrostatics. PET-MAD's energies favour large dipoles more than r²SCAN's do, so it probably exaggerates differences between layers. The slab's free faces can set its gap. The melt's height is fixed by an assumed volume for each oxide, which the added thickness mostly repeats.", "note": "This is one small glass. Its step scatters from glass to glass by 0.6 to 1.2 V, depending on the layer, so only the mean of many is a prediction. A state's shares are as the DFT code divides it among the atoms, and another division would give other shares.", "zero_of_the_shifts": "The blank only adds HfO₂ to HfO₂, which should shift nothing, yet its vacuum step lies 0.26 ± 0.05 V from that of the stack with no layer, for an unknown cause. So the zero of these shifts is unsure by about that much, and those from the blank were mostly more negative than the measured ones.", "threshold_shift_of_all_cells_V": {"mean": 0.017, "standard_error": 0.077, "cells": 126, "mean_from_the_stack_with_no_layer": 0.277}, "r2SCAN": {"vacuum_step_hafnia_less_silica_eV": -0.908, "slab_gap_eV": 3.577, "highest_filled_state_shares": {"Si": 0.0, "O": 0.95, "Hf": 0.05, "Ge": 0.0, "Al": 0.0}, "lowest_empty_state_shares": {"Si": 0.01, "O": 0.6, "Hf": 0.07, "Ge": 0.31, "Al": 0.01}, "threshold_shift_V": -0.708, "largest_force_left_eV_per_angstrom": 0.087, "dopants": {"Al": {"effective_coordination_number": 4.46, "oxygen_bond_angstrom": 1.823, "share_of_its_oxygens_on_Si": 0.0, "share_of_its_oxygens_on_Hf": 0.62}, "Ge": {"effective_coordination_number": 3.95, "oxygen_bond_angstrom": 1.752, "share_of_its_oxygens_on_Si": 0.21, "share_of_its_oxygens_on_Hf": 0.42}}, "Si_O_Si_bridges": 46, "oxygens_on_one_Si": 4, "O_O_bonds": 0}, "structure_from_the_learned_potentials": {"cell_angstrom": [10.5, 10.5, 29.0], "elements": "Si O Si O O O O O O Si O O O O Si Si O Si O Si O O O O Si O Si Si O O Si O O Si Si Si O O O Si O Si O O O Si Si Si Si O O O O O O O O O O O Si Si O O Si O O Si O O O O Hf O O O O O O O O O O O Hf Hf Hf O Hf O O O O O Hf Hf O O Hf O Hf O O O Hf O O O O Hf Hf O O Hf O O O O Hf Hf O O Hf Hf O O Hf O O Hf O O O Hf Hf O O O Hf O Hf O Hf O Ge O Ge O Ge O O O O O O O O Ge O O O O Al Ge Al Ge O", "tags": "11101010110010101110000110000110000010011010110111100110111000100001110011112122211211121222111221212222121122212221211121121112211112211221222211111111111111111111111", "positions_angstrom": [[5.384, 8.695, 11.975], [10.183, 1.085, 10.257], [2.487, 8.911, 11.459], [9.895, 1.526, 6.222], [5.946, 2.441, 12.24], [2.95, 8.216, 5.5], [3.841, 8.949, 12.357], [3.954, 6.67, 8.925], [8.585, 2.302, 12.051], [9.757, 1.245, 11.835], [7.539, 0.433, 5.454], [5.524, 9.154, 5.425], [1.556, 7.633, 11.763], [8.316, 4.594, 7.866], [7.906, 9.605, 11.5], [4.426, 3.384, 8.748], [4.252, 2.009, 15.795], [7.236, 4.735, 9.068], [1.91, 2.211, 10.525], [0.412, 2.685, 6.765], [1.203, 8.597, 7.411], [1.874, 0.763, 8.39], [1.94, 2.366, 6.349], [7.712, 6.224, 9.646], [8.921, 6.987, 10.453], [10.326, 4.081, 6.2], [7.068, 9.426, 5.895], [8.041, 10.284, 8.495], [0.317, 2.795, 8.394], [5.369, 8.313, 10.358], [1.96, 1.427, 11.95], [9.375, 7.399, 7.446], [2.1, 6.208, 6.994], [9.219, 7.242, 5.828], [4.06, 9.236, 6.155], [2.875, 1.327, 7.2], [0.546, 1.739, 12.705], [3.12, 4.274, 8.42], [8.546, 5.795, 5.503], [7.314, 3.255, 11.928], [5.956, 7.771, 13.199], [1.636, 7.568, 6.222], [8.165, 8.014, 11.46], [5.764, 4.244, 8.395], [7.341, 3.86, 10.436], [4.444, 2.983, 11.954], [8.265, 1.59, 6.331], [4.199, 8.239, 9.188], [1.075, 6.153, 11.233], [4.418, 3.091, 10.339], [7.693, 10.2, 10.02], [0.289, 7.352, 5.295], [3.415, 0.221, 6.156], [9.939, 5.988, 11.235], [2.896, 8.899, 9.891], [9.588, 9.929, 8.159], [7.38, 4.311, 13.188], [3.366, 1.904, 12.569], [9.133, 10.312, 12.266], [7.849, 1.303, 7.909], [10.303, 8.498, 8.209], [2.657, 5.803, 8.469], [1.574, 5.943, 9.686], [7.112, 9.356, 7.527], [8.732, 4.411, 6.322], [4.313, 8.902, 7.706], [8.168, 8.371, 5.294], [0.92, 1.673, 9.37], [1.845, 6.162, 17.748], [10.046, 7.955, 9.711], [4.19, 2.051, 7.845], [7.878, 3.098, 5.829], [4.207, 9.885, 18.44], [9.08, 8.608, 17.649], [0.812, 5.826, 20.033], [1.145, 1.98, 16.339], [0.753, 4.214, 23.705], [5.979, 0.88, 17.804], [4.255, 4.214, 23.705], [0.754, 9.463, 23.706], [9.506, 1.804, 21.696], [7.153, 2.146, 15.48], [2.354, 3.929, 14.928], [7.755, 9.462, 23.705], [9.789, 1.773, 16.192], [5.984, 7.355, 19.62], [5.956, 2.174, 19.618], [4.256, 9.462, 23.705], [2.424, 7.304, 19.485], [6.005, 9.78, 21.886], [6.003, 1.806, 21.696], [9.506, 9.779, 21.885], [7.834, 8.427, 19.864], [4.139, 8.427, 19.886], [2.339, 7.193, 16.143], [2.504, 8.312, 23.276], [4.251, 7.022, 23.643], [0.761, 3.179, 19.727], [9.506, 3.063, 23.278], [7.824, 3.127, 19.799], [4.255, 5.647, 22.175], [7.757, 4.213, 23.706], [7.757, 7.021, 23.646], [4.256, 1.772, 23.652], [7.7, 9.9, 18.468], [2.504, 4.531, 21.887], [7.152, 4.926, 15.979], [0.775, 8.354, 19.536], [9.506, 4.527, 21.883], [6.005, 3.062, 23.279], [9.506, 8.311, 23.277], [5.984, 8.876, 18.173], [0.755, 7.021, 23.65], [4.256, 0.4, 22.18], [2.499, 7.058, 21.692], [4.26, 5.869, 19.715], [0.756, 1.772, 23.651], [6.605, 6.334, 17.964], [9.584, 7.354, 19.534], [2.454, 1.936, 19.547], [2.507, 1.81, 21.698], [4.4, 0.625, 20.068], [9.586, 1.933, 19.589], [2.505, 3.064, 23.28], [9.516, 3.363, 17.843], [0.726, 0.737, 20.068], [0.667, 4.61, 18.363], [6.006, 4.53, 21.888], [6.006, 7.055, 21.694], [7.822, 4.635, 18.44], [5.412, 7.48, 15.705], [7.705, 5.856, 20.075], [9.369, 3.356, 15.004], [7.756, 0.397, 22.178], [0.754, 5.649, 22.176], [7.665, 0.634, 20.052], [9.52, 5.869, 18.149], [7.755, 1.771, 23.648], [0.756, 0.4, 22.179], [2.886, 0.786, 18.014], [7.757, 5.646, 22.176], [9.508, 7.055, 21.694], [6.005, 8.312, 23.276], [2.506, 9.783, 21.888], [6.464, 8.498, 14.737], [4.215, 4.388, 12.739], [5.748, 1.226, 16.01], [3.062, 8.416, 17.549], [2.784, 4.965, 13.628], [1.802, 10.324, 11.769], [2.62, 3.581, 17.893], [4.159, 3.134, 19.831], [2.939, 6.536, 14.374], [0.555, 7.903, 15.713], [5.941, 10.109, 15.285], [5.925, 3.765, 18.25], [4.224, 5.383, 16.893], [9.558, 8.78, 15.932], [6.451, 9.927, 12.151], [9.067, 0.861, 17.921], [9.634, 10.429, 15.432], [1.629, 5.059, 12.286], [2.697, 2.767, 16.2], [5.777, 5.977, 16.463], [4.219, 4.44, 18.522], [7.718, 3.728, 14.798], [8.144, 8.112, 15.044]]}, "structure_after_r2SCAN": {"cell_angstrom": [10.5, 10.5, 29.0], "elements": "Si O Si O O O O O O Si O O O O Si Si O Si O Si O O O O Si O Si Si O O Si O O Si Si Si O O O Si O Si O O O Si Si Si Si O O O O O O O O O O O Si Si O O Si O O Si O O O O Hf O O O O O O O O O O O Hf Hf Hf O Hf O O O O O Hf Hf O O Hf O Hf O O O Hf O O O O Hf Hf O O Hf O O O O Hf Hf O O Hf Hf O O Hf O O Hf O O O Hf Hf O O O Hf O Hf O Hf O Ge O Ge O Ge O O O O O O O O Ge O O O O Al Ge Al Ge O", "tags": "11101010110010101110000110000110000010011010110111100110111000100001110011112122211211121222111221212222121122212221211121121112211112211221222211111111111111111111111", "positions_angstrom": [[5.37, 8.634, 11.907], [10.205, 1.027, 10.234], [2.466, 8.828, 11.439], [9.895, 1.526, 6.222], [6.004, 2.264, 12.121], [2.95, 8.216, 5.5], [3.832, 8.895, 12.313], [3.954, 6.67, 8.925], [8.643, 2.279, 11.972], [9.783, 1.188, 11.809], [7.539, 0.433, 5.454], [5.524, 9.154, 5.425], [1.564, 7.536, 11.758], [8.316, 4.594, 7.866], [7.898, 9.57, 11.493], [4.426, 3.384, 8.748], [4.294, 1.786, 15.541], [7.232, 4.728, 9.054], [1.909, 2.169, 10.537], [0.412, 2.685, 6.765], [1.203, 8.597, 7.411], [1.874, 0.763, 8.39], [1.94, 2.366, 6.349], [7.7, 6.208, 9.649], [8.929, 6.96, 10.441], [10.326, 4.081, 6.2], [7.068, 9.426, 5.895], [8.041, 10.284, 8.495], [0.317, 2.795, 8.394], [5.372, 8.341, 10.287], [1.969, 1.319, 11.926], [9.375, 7.399, 7.446], [2.1, 6.208, 6.994], [9.219, 7.242, 5.828], [4.06, 9.236, 6.155], [2.875, 1.327, 7.2], [0.57, 1.646, 12.703], [3.12, 4.274, 8.42], [8.546, 5.795, 5.503], [7.328, 3.158, 11.836], [5.926, 7.578, 13.005], [1.636, 7.568, 6.222], [8.179, 7.988, 11.44], [5.764, 4.244, 8.395], [7.353, 3.805, 10.373], [4.491, 2.8, 11.9], [8.265, 1.59, 6.331], [4.181, 8.237, 9.168], [1.071, 6.073, 11.202], [4.434, 3.004, 10.304], [7.68, 10.193, 10.021], [0.289, 7.352, 5.295], [3.415, 0.221, 6.156], [9.934, 5.941, 11.211], [2.859, 8.848, 9.868], [9.588, 9.929, 8.159], [7.345, 4.187, 13.108], [3.425, 1.701, 12.49], [9.117, 10.285, 12.255], [7.849, 1.303, 7.909], [10.303, 8.498, 8.209], [2.657, 5.803, 8.469], [1.546, 5.93, 9.644], [7.112, 9.356, 7.527], [8.732, 4.411, 6.322], [4.313, 8.902, 7.706], [8.168, 8.371, 5.294], [0.922, 1.666, 9.366], [1.826, 5.818, 17.496], [10.049, 7.94, 9.705], [4.19, 2.051, 7.845], [7.878, 3.098, 5.829], [4.221, 9.536, 18.187], [9.096, 8.267, 17.385], [0.832, 5.431, 19.781], [1.149, 1.703, 16.151], [0.768, 3.797, 23.45], [6.004, 0.572, 17.565], [4.27, 3.797, 23.45], [0.769, 9.046, 23.451], [9.521, 1.388, 21.441], [7.184, 1.855, 15.25], [2.319, 3.67, 14.772], [7.769, 9.045, 23.45], [9.799, 1.476, 15.969], [5.987, 7.03, 19.402], [5.974, 1.815, 19.387], [4.271, 9.046, 23.45], [2.428, 6.931, 19.257], [6.02, 9.363, 21.631], [6.018, 1.39, 21.441], [9.521, 9.363, 21.63], [7.847, 8.067, 19.612], [4.135, 8.065, 19.639], [2.293, 6.914, 15.95], [2.519, 7.895, 23.021], [4.266, 6.606, 23.388], [0.772, 2.804, 19.466], [9.52, 2.646, 23.023], [7.84, 2.756, 19.562], [4.27, 5.231, 21.92], [7.772, 3.796, 23.451], [7.772, 6.604, 23.391], [4.271, 1.356, 23.398], [7.719, 9.542, 18.217], [2.519, 4.115, 21.632], [7.198, 4.615, 15.864], [0.776, 7.967, 19.32], [9.52, 4.11, 21.628], [6.02, 2.646, 23.024], [9.52, 7.895, 23.022], [5.99, 8.55, 17.944], [0.77, 6.604, 23.395], [4.271, -0.016, 21.925], [2.514, 6.641, 21.437], [4.257, 5.492, 19.492], [0.77, 1.355, 23.396], [6.598, 6.004, 17.779], [9.58, 6.973, 19.3], [2.472, 1.576, 19.294], [2.522, 1.393, 21.442], [4.407, 0.239, 19.818], [9.604, 1.554, 19.343], [2.52, 2.648, 23.025], [9.512, 3.004, 17.604], [0.751, 0.358, 19.794], [0.672, 4.243, 18.11], [6.021, 4.113, 21.632], [6.021, 6.639, 21.439], [7.827, 4.277, 18.208], [5.45, 7.163, 15.514], [7.743, 5.488, 19.837], [9.408, 3.085, 14.802], [7.771, -0.019, 21.923], [0.769, 5.233, 21.921], [7.687, 0.252, 19.805], [9.528, 5.508, 17.904], [7.77, 1.354, 23.393], [0.771, -0.017, 21.924], [2.972, 0.504, 17.715], [7.772, 5.23, 21.921], [9.523, 6.638, 21.439], [6.02, 7.896, 23.021], [2.521, 9.367, 21.633], [6.456, 8.227, 14.561], [4.251, 4.185, 12.696], [5.764, 0.964, 15.796], [3.035, 8.103, 17.33], [2.785, 4.741, 13.514], [1.752, 10.225, 11.741], [2.651, 3.255, 17.688], [4.176, 2.763, 19.612], [3.005, 6.305, 14.218], [0.533, 7.604, 15.426], [5.895, 9.818, 15.129], [5.934, 3.409, 18.031], [4.248, 5.034, 16.684], [9.56, 8.492, 15.676], [6.444, 9.845, 12.167], [9.068, 0.513, 17.666], [9.665, 10.144, 15.188], [1.646, 4.915, 12.166], [2.718, 2.464, 16.009], [5.785, 5.659, 16.269], [4.24, 4.079, 18.306], [7.758, 3.47, 14.645], [8.146, 7.866, 14.775]]}, "run_times": ["melt and quench of 2 cells with the learned potential PET-MAD, 64 runs (167 atoms): 1,915 to 5,042 s each on 4 vCPUs (AMD EPYC, Intel Xeon).", "r²SCAN relaxation, 128 runs (167 atoms): 102 to 1,306 s each on 16 vCPUs (AMD EPYC, Intel Xeon).", "HSE06 single point, 4 runs (167 atoms): 376 to 426 s each on 16 vCPUs (AMD EPYC)."]}